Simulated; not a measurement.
{"material": "amorphous Ge₄₄Si₁₆Se₄₀", "family": "infrared chalcogenide glasses", "design": {"base": "Ge", "second": "Si", "second_percent": 16, "third": "Se", "third_percent": 40, "fourth": null, "fourth_percent": 0}, "nominal_atomic_percent": {"Ge": 44.0, "Se": 40.0, "Si": 16.0}, "method": "One cell of this glass, which learned potentials quenched from the melt and DFT then relaxed. One cell's values scatter about the glass's. The melts were cooled under a load, which was chosen to bring six trial glasses near their measured densities. So fast a quench leaves more disorder than a real glass has, and the composition may really crystallise or unmix. VASP then calculated the cells in r²SCAN+rVV10 at one k-point, without spin. A cell counts as relaxed if no force is over 0.15 eV/Å. A learned potential proposes how the ions follow a strain or a field, and directions in which it slides are pinned. That can leave one cell's modulus a fifth too high. The moduli are Voigt's averages, an upper bound. Neighbours are counted within 0.4 Å of the sum of their covalent radii but not across four-membered rings, and their means are over the atoms. The mean bond length averages each kind of bond's median. The formation energy is from the elements' crystals and molecules, whose runs had their own cutoff and k-meshes, with no correction. The electrons' responses are plain r²SCAN's. The spectrum is of independent electrons on a finer mesh, with the empty bands raised by HSE06's shift. Tauc's line is fitted where α is 100,000 to 400,000 per cm. The index is at 1550 nm, from that spectrum alone. The index leaves out the defects' absorption, below the Tauc gap or under 0.25 eV in r²SCAN. A nearly gapless cell's index can be a fifth from the others'.", "check_against_measurements": {"summary": "Against measurements on chalcogenide films and glasses, this method's mean error, and its root-mean-square error in a change, were: density 3% low and 4% (32 cases, and 1 with no value); Young's modulus 14% low and 20% (32 cases); index 7% high and 11% (18 cases); dielectric constant κ 4% high and 24% (8 cases, and 2 with no value); Tauc gap 22% low and 29% (27 cases). Over amorphous materials of all sorts, they were 1% high and 2% for 50 bond lengths, and 1% high and 13% for 53 coordination numbers. Between like materials the Tauc gap did no better than predicting no change. There were too few cases to judge dielectric constant κ. No formation energy or thermal conductivity was compared.", "properties": {"density": {"bar": "met", "least_change_taken_as_resolved": "10%"}, "Young's modulus": {"bar": "missed, with an error in a change of 20%, against a bar of 13% and 44% for predicting no change", "least_change_taken_as_resolved": "22%"}, "refractive index": {"bar": "missed, with an error in a change of 11%, against a bar of 3.5% and 22% for predicting no change", "least_change_taken_as_resolved": "13%"}, "mean bond length": {"bar": "missed, with an error in a change of 2.7% among films, against a bar of 2% and 22% for predicting no change", "least_change_taken_as_resolved": "4%"}, "mean coordination number": {"bar": "missed, with an error in a change of 13% (15% among films), against a bar of 10% and 69% for predicting no change", "least_change_taken_as_resolved": "17%"}}, "failed": {"Tauc gap, between like materials": "an error in a change of 29%, against a bar of 9% and 24% for predicting no change"}}, "atoms_in_the_cell": {"Ge": 44, "Se": 40, "Si": 16}, "density_g_per_cm3": 4.445, "youngs_modulus_gpa": 43.655, "mean_coordination": 3.18, "mean_bond_length_angstrom": 2.419, "formation_energy_ev_per_atom": -0.098, "static_dielectric_constant": 15.378, "refractive_index": 3.467, "tauc_gap_ev": 1.004, "bulk_modulus_gpa": 30.344, "shear_modulus_gpa": 17.321, "electronic_dielectric_constant": 10.451, "hse06_gap_between_levels_at_gamma_ev": 0.887, "failures": [], "structure_from_the_learned_potential": {"cubic_cell_side_angstrom": 13.717, "positions_angstrom": {"Ge": [[13.045, 5.071, 11.106], [10.328, 1.691, 2.385], [1.061, 0.217, 1.059], [4.777, 0.813, 9.236], [0.944, 11.99, 2.697], [1.881, 3.267, 12.807], [3.337, 4.21, 6.889], [5.112, 9.428, 4.613], [11.63, 12.409, 6.115], [7.824, 6.596, 1.036], [4.474, 12.356, 2.48], [9.438, 1.232, 8.089], [12.35, 11.784, 3.824], [5.112, 8.827, 0.245], [4.466, 9.952, 2.292], [12.15, 6.892, 12.908], [7.478, 7.957, 10.664], [6.778, 13.288, 2.962], [1.99, 9.777, 2.123], [10.52, 10.527, 7.322], [8.76, 10.508, 13.691], [12.939, 0.187, 7.545], [4.824, 5.966, 3.509], [13.35, 5.285, 8.596], [3.588, 13.659, 0.564], [4.366, 6.599, 1.137], [11.731, 3.636, 5.678], [7.097, 4.701, 8.663], [7.369, 6.388, 3.637], [5.325, 2.994, 7.94], [0.993, 7.183, 7.895], [11.168, 5.24, 7.372], [3.658, 3.929, 4.347], [7.356, 0.099, 9.13], [4.804, 11.239, 6.376], [6.452, 1.99, 5.902], [1.139, 3.467, 7.808], [3.661, 7.502, 5.029], [3.721, 9.511, 11.889], [1.919, 6.592, 0.157], [9.817, 0.376, 5.806], [7.428, 8.498, 13.26], [10.797, 12.936, 2.212], [9.43, 3.777, 8.425]], "Se": [[4.595, 7.338, 10.814], [3.035, 0.37, 7.34], [13.539, 2.593, 11.435], [8.155, 11.657, 10.015], [1.534, 8.966, 13.467], [11.106, 10.138, 13.548], [10.071, 7.395, 10.362], [1.161, 8.513, 9.865], [13.533, 5.984, 1.062], [7.148, 5.35, 11.069], [11.897, 10.545, 9.356], [13.681, 12.653, 12.982], [8.655, 11.645, 2.272], [1.057, 10.667, 6.728], [4.748, 1.802, 4.265], [11.556, 9.5, 3.613], [10.37, 3.618, 10.675], [6.806, 6.861, 7.647], [11.416, 0.666, 9.298], [4.734, 2.065, 0.821], [3.371, 2.464, 10.904], [4.863, 9.97, 8.514], [10.282, 6.99, 5.985], [1.406, 8.016, 4.097], [4.732, 12.626, 12.408], [6.043, 5.07, 0.318], [9.96, 5.515, 13.657], [12.885, 4.999, 4.142], [0.486, 1.37, 4.375], [12.335, 2.568, 1.337], [7.365, 8.706, 4.301], [2.136, 3.811, 2.408], [8.531, 2.587, 1.017], [7.144, 1.634, 11.13], [8.082, 3.64, 5.106], [2.775, 12.432, 4.215], [1.836, 5.565, 11.655], [7.252, 11.738, 6.533], [1.648, 11.938, 10.116], [10.268, 0.006, 12.397]], "Si": [[9.436, 5.54, 11.383], [6.803, 1.075, 1.051], [0.391, 10.438, 8.934], [4.805, 7.716, 8.554], [0.24, 8.614, 6.11], [11.627, 8.885, 5.849], [11.557, 12.386, 13.703], [9.984, 2.428, 4.661], [8.477, 12.332, 12.148], [7.55, 13.583, 5.288], [1.428, 2.121, 9.776], [13.447, 2.182, 6.375], [6.727, 0.006, 12.671], [3.223, 6.608, 7.222], [0.038, 3.206, 3.086], [1.306, 0.009, 8.76]]}}, "structure_relaxed_by_dft": {"cubic_cell_side_angstrom": 13.647, "positions_angstrom": {"Ge": [[13.14, 5.099, 10.872], [10.29, 1.613, 2.35], [0.967, 0.215, 1.012], [4.784, 1.184, 8.935], [0.852, 11.959, 2.701], [1.507, 3.495, 13.071], [3.327, 4.248, 6.781], [5.129, 9.441, 4.622], [11.487, 12.19, 6.157], [7.804, 6.571, 1.158], [4.388, 12.297, 2.517], [9.334, 1.307, 7.983], [12.225, 11.692, 3.841], [5.02, 8.791, 0.284], [4.362, 9.899, 2.322], [11.959, 6.975, 12.398], [7.247, 8.033, 10.682], [6.682, 13.234, 3.035], [1.896, 9.734, 2.199], [10.388, 10.314, 7.41], [8.639, 10.452, 0.023], [12.861, 0.084, 7.486], [4.912, 5.936, 3.465], [13.341, 5.178, 8.39], [3.504, 13.598, 0.625], [4.407, 6.504, 1.096], [11.709, 3.507, 5.615], [7.133, 4.89, 8.524], [7.461, 6.399, 3.792], [5.396, 3.239, 7.729], [1.019, 7.119, 7.802], [11.138, 5.137, 7.272], [3.749, 3.886, 4.308], [7.252, 0.307, 9.318], [4.757, 11.302, 6.297], [6.456, 1.985, 5.836], [1.209, 3.35, 7.721], [3.689, 7.476, 4.943], [3.622, 9.557, 11.949], [2.075, 6.511, 13.6], [9.763, 0.299, 5.765], [7.34, 8.423, 13.262], [10.741, 12.814, 2.165], [9.372, 3.808, 8.365]], "Se": [[4.628, 7.463, 10.739], [3.08, 0.282, 7.413], [13.472, 2.618, 11.331], [7.9, 11.703, 10.018], [1.353, 8.837, 13.526], [10.975, 9.986, 13.54], [10.239, 7.373, 10.407], [1.013, 8.354, 9.856], [0.061, 5.355, 0.571], [7.102, 5.414, 10.951], [11.849, 10.706, 9.4], [0.002, 12.416, 12.886], [8.582, 11.558, 2.317], [1.046, 10.567, 6.734], [4.659, 1.66, 4.321], [11.461, 9.393, 3.628], [10.29, 3.589, 10.609], [6.863, 7.07, 7.516], [11.341, 0.807, 9.195], [4.64, 2.092, 0.837], [3.532, 2.061, 10.824], [4.643, 10.018, 8.444], [10.229, 6.873, 5.893], [1.393, 7.881, 4.038], [4.736, 12.488, 12.45], [6.119, 5.016, 0.258], [9.964, 5.541, 13.58], [12.855, 5.011, 4.19], [0.562, 1.35, 4.248], [12.224, 2.677, 1.331], [7.391, 8.802, 4.207], [2.167, 4.019, 2.502], [8.468, 2.609, 1.084], [7.093, 1.735, 11.279], [8.059, 3.579, 4.934], [2.679, 12.236, 4.27], [2.026, 5.412, 11.37], [7.207, 11.675, 6.646], [1.742, 11.789, 10.085], [10.272, 13.574, 12.284]], "Si": [[9.395, 5.52, 11.336], [6.72, 1.121, 1.167], [0.36, 10.353, 8.947], [4.812, 7.794, 8.433], [0.229, 8.535, 6.047], [11.57, 8.784, 5.872], [11.523, 12.219, 13.612], [9.95, 2.331, 4.596], [8.399, 12.29, 12.159], [7.489, 13.469, 5.344], [1.501, 2.053, 9.748], [13.449, 2.054, 6.286], [6.677, 0.024, 12.761], [3.251, 6.619, 7.15], [0.066, 3.261, 3.062], [1.269, 13.593, 8.809]]}}, "run_times": ["melt and quench on a learned NEP in LAMMPS, and an anneal on PET-MAD-S 1.6, 6 runs (100 atoms): 1,287 to 1,523 s each on 4 vCPUs (AMD EPYC).", "r²SCAN+rVV10 relaxation in VASP, 6 runs (100 atoms): 479 to 1,240 s each on 16 vCPUs (AMD EPYC).", "r²SCAN response to a field in VASP, 4 runs (100 atoms): 2,576 to 3,291 s each on 16 vCPUs (AMD EPYC).", "r²SCAN+rVV10 force constants in VASP, 4 runs (100 atoms): 429 to 514 s each on 16 vCPUs (AMD EPYC, Intel Xeon).", "r²SCAN+rVV10 elastic constants in VASP, 6 runs (100 atoms): 554 to 1,421 s each on 16 vCPUs (AMD EPYC, Intel Xeon).", "HSE06 levels in VASP, 4 runs (100 atoms): 154 to 161 s each on 16 vCPUs (AMD EPYC).", "r²SCAN optical spectrum in VASP, 4 runs (100 atoms): 303 to 621 s each on 16 vCPUs (AMD EPYC, Intel Xeon)."]}